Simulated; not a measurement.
{"material": "amorphous Ge₂₃As₂₀In₆S₅₁", "nominal_atomic_percent": {"As": 20.0, "Ge": 23.0, "In": 6.0, "S": 51.0}, "how_its_cells_were_made": "A learned potential (a NEP) cooled 6 melts of about 100 atoms (starting temperature 1200 K) at 0.7 K/ps, under 0.3 GPa, and another, PET-MAD, annealed them. VASP, in r²SCAN+rVV10 without spin, then relaxed each glass's atoms and volume at 0 K. The melts were cooled under a load, which was chosen to bring six trial glasses near their measured densities. So fast a quench leaves more disorder than a real glass has, and the composition may really crystallise or unmix.", "cell": "Number 1 of 6. One cell's values scatter about the glass's.", "atoms_in_the_cell": {"As": 20, "Ge": 23, "In": 6, "S": 51}, "structure": {"method": "A learned potential's quench, last relaxed in r²SCAN+rVV10 by our DFT code.", "cubic_cell_side_angstrom": 13.562, "positions_angstrom": {"As": [[0.28, 8.01, 2.15], [9.96, 5.97, 0.92], [12.2, 5.71, 5.65], [4.14, 8.75, 2.3], [12.21, 6.09, 13.45], [13.23, 5.55, 2.11], [9.45, 8.35, 0.88], [2.48, 7.1, 1.38], [11.48, 9.63, 4.04], [2.19, 1.9, 6.18], [4.04, 8.35, 12.14], [8.82, 0.94, 5.91], [0.3, 9.08, 4.43], [4.35, 10.15, 0.26], [11.17, 3.55, 6.42], [8.76, 10.21, 5.73], [8.7, 3.45, 5.62], [3.35, 10.02, 10.37], [6.31, 10.03, 5.72], [7.53, 10.53, 3.63]], "Ge": [[4.0, 1.43, 1.18], [13.28, 10.18, 10.45], [3.86, 5.05, 10.64], [7.09, 11.55, 10.05], [12.95, 13.09, 8.31], [7.72, 8.26, 2.66], [12.61, 4.1, 12.0], [1.24, 11.28, 3.59], [12.51, 1.78, 11.07], [8.05, 8.34, 9.02], [4.42, 4.52, 4.58], [9.89, 9.5, 10.93], [9.72, 4.03, 10.99], [2.14, 6.13, 6.36], [2.19, 8.25, 9.08], [6.4, 4.35, 13.15], [2.64, 13.0, 6.41], [1.61, 1.97, 13.11], [3.77, 2.85, 7.86], [11.64, 9.73, 1.45], [9.09, 7.77, 5.9], [6.21, 12.3, 6.7], [6.71, 3.69, 9.57]], "In": [[10.85, 2.63, 3.05], [10.25, 0.46, 13.32], [7.0, 1.25, 2.73], [6.48, 12.54, 13.39], [13.17, 13.22, 1.48], [11.46, 12.12, 4.85]], "S": [[11.95, 1.96, 0.97], [11.21, 13.3, 7.01], [1.86, 1.87, 1.78], [5.81, 7.25, 1.96], [1.97, 8.03, 12.94], [8.59, 7.68, 11.1], [1.0, 11.81, 7.42], [3.64, 1.27, 12.57], [3.08, 3.04, 9.94], [11.1, 5.5, 2.92], [10.35, 1.23, 10.96], [5.4, 3.08, 1.71], [5.78, 5.73, 9.76], [1.24, 4.07, 12.48], [1.57, 10.99, 11.33], [7.55, 6.99, 7.38], [8.8, 3.99, 8.91], [9.85, 9.65, 8.7], [6.65, 2.65, 11.49], [4.34, 12.72, 7.85], [13.49, 1.59, 9.03], [6.22, 9.62, 9.27], [12.46, 2.61, 4.86], [8.48, 3.38, 3.33], [11.84, 9.26, 11.95], [8.83, 11.41, 11.51], [11.08, 7.28, 6.85], [8.31, 6.65, 4.17], [4.16, 5.0, 12.83], [5.56, 12.71, 11.11], [5.06, 13.17, 1.94], [2.04, 6.17, 9.93], [3.21, 11.79, 4.62], [0.24, 0.35, 12.34], [7.92, 0.94, 0.38], [11.74, 4.85, 10.09], [5.98, 2.46, 7.85], [2.38, 5.77, 4.22], [6.6, 10.16, 0.31], [3.65, 2.25, 4.54], [1.33, 11.4, 1.37], [12.03, 11.95, 10.01], [6.63, 0.6, 5.26], [10.89, 12.15, 1.2], [0.06, 13.18, 4.04], [7.81, 12.69, 8.25], [0.23, 5.45, 7.31], [9.67, 0.24, 3.9], [3.99, 4.96, 6.99], [2.89, 8.17, 6.96], [13.55, 8.68, 8.87]]}}, "density": {"method": "The volume that VASP's r²SCAN+rVV10 gave after the learned potential's quench.", "known_error": "It was about 4% under the measured density in 32 chalcogenide glasses and films.", "g_per_cm3": 3.66}, "thermal_conductivity": {"method": "Calculated by the harmonic theory of Allen and Feldman, in r²SCAN+rVV10 without spin, by our plane-wave PAW DFT code. That relaxed the cell's atoms again at its volume, to 0.003 eV/Å, and found its force constants by perturbation theory, at 300 eV and Γ. They were interpolated to 4×4×4 wavevectors, with the long-ranged forces of the Born charges. A mode's diffusivity sums its couplings to the others by the heat flux, and we gave that sum's delta function a Gaussian's standard deviation of 0.57 meV, which is four spacings of the lower half of the modes. The modes have Bose–Einstein statistics, and the structure is frozen at every temperature. Anharmonicity, the long free paths of sound waves, any electrons' heat and a film's interfaces are left out.", "known_error": "It usually reads low, and it failed its check on changes. For about 35 chalcogenide glasses and films at room temperature, it gave a median of about 0.75 of the measured value, and 0.6 to 1.15 for eight in ten. Most bulk selenides read about 0.7, as did Ge₂Sb₂Te₅, the best-measured film, while one laboratory's films and two Te-rich glasses mostly read high. It followed the changes among bulk Ge–Ga–Se glasses, but among like tellurides it did worse than assuming none. Other temperatures are unchecked, and many such glasses soften or crystallise below 600 K.", "at_300_k_w_per_m_k": 0.222, "along_x_y_and_z_at_300_k_w_per_m_k": [0.266, 0.191, 0.209], "by_temperature_w_per_m_k": {"100 K": 0.184, "150 K": 0.203, "200 K": 0.213, "250 K": 0.219, "300 K": 0.222, "400 K": 0.226, "500 K": 0.227, "600 K": 0.228}}, "dielectric_response": {"method": "Perturbation theory in r²SCAN+rVV10 by our DFT code, on one shifted k-point, with the ions' part from the harmonic modes at Γ. One soft mode can dominate that part in a cell.", "known_error": "These weren't checked against measurements, and defect levels in a quenched cell's gap can inflate them. In 99 chalcogenide cells the electronic constant was a median 6% above that of a method in VASP, and the static one 9%. In this cell, the program warned that the k-points may be too few for this response.", "electronic_dielectric_constant": 7.14, "static_dielectric_constant": 11.9, "mean_born_charges_e": {"As": 0.43, "Ge": 2.58, "In": 3.06, "S": -1.69}}, "run_times": ["r²SCAN+rVV10 relaxation, perturbation theory with a field and Allen–Feldman sums in our DFT code (100 atoms): 555 s on 16 vCPUs (AMD EPYC)."]}